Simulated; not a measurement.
{"material": "NaTaO₃/SrHf₀.₂₅Ge₀.₇₅O₃ on LSAT(001)", "family": "junctions of perovskite oxides", "design": {"substrate": "LSAT", "face": "001", "first": "NaTaO3", "second": "SrHf0.25Ge0.75O3"}, "junction": "NaTaO₃/SrHf₀.₂₅Ge₀.₇₅O₃ on LSAT(001)", "structure": "perovskite", "substrate": "LSAT", "face": "(001)", "method": {"program": "dft", "version": "0.2.0 for most permittivities and relaxations of superlattices", "settings": "PAW at 520 eV. Each layer is relaxed in r²SCAN as a strained bulk crystal. Its band edges are those of a dielectric-dependent hybrid, which is PBE0 with its share of exact exchange set once to the inverse of the layer's electronic permittivity in r²SCAN. r²SCAN adds the shifts from a finer k-mesh and from spin–orbit coupling. The potentials at the atoms of an r²SCAN superlattice line up the two layers, whose middles are held while the interfaces relax, and the barriers are the mean of its two interfaces'."}, "check_against_measurements": {"summary": "The barrier for holes was compared with five measured junctions (Schafranek et al., 2011; Treske et al., 2015; Baniecki et al., 2017; Kim et al., 2019; Hoffmann et al., 2026), which are too few for a verdict. Two of the five are photoemission values that their authors think 0.3 and 0.4 eV too small, and two more junctions were left out since laboratories disagree. Its mean error was 0.58 eV in a value, more than the measured values' mean size of 0.34 eV, and 0.43 eV in a change between two junctions, which beats predicting no change (0.73 eV) only through one of the five. Two barriers calculated as 1.1 eV were measured as 0.16 and 0.30 eV, and one calculated as −0.54 eV as 0.15 eV. HSE06, which hadn't been chosen beforehand, did better on the same five, with 0.37 eV in a value and 0.16 eV in a change. The barrier for electrons did worse than predicting no change, with a mean error of 1.2 eV on six junctions, whose values were derived from valence offsets and gaps, or from tunnelling fits that their authors call underestimates (Kim et al., 2017 and 2019; Cho et al., 2021). Alloys and the gaps are unchecked.", "properties": {"barrier for holes": {"bar": "missed, with too few cases, an error in a change of 0.43 eV, against a bar of 0.35 and 0.73 for predicting no change, and an error in a value of 0.58 eV, against a bar of 0.17", "least_change_taken_as_resolved": "0.75 eV"}}, "failed": {"barrier for electrons": "an error in a change of 0.83 eV, against a bar of 0.13 and 0.27 for predicting no change"}}, "warnings": "An alloy is one small ordered cell, the interfaces are undoped, and the atoms don't vibrate. Whether a layer could be grown, or would relax its strain, separate or take another structure, is untested. Each bulk layer keeps a centre of inversion, so a ferroelectric is calculated unpolarised. The superlattice's free planes can polarise. In five junctions with a titanate, barring their moves in the plane changed the r²SCAN line-up by up to 0.05 eV. Relaxed in the DFT code's r²SCAN, eleven alloys' lattice constants lay from 0.1% below to 0.8% above the interpolated ones, so an alloy's strains can be out by that much. Two B cations in equal amounts are in rock-salt order, whose gap may be far from a random alloy's. The layers share an AO plane at one interface and a BO₂ plane at the other, and the barriers are the mean of the two. Those planes leave no charge even where the cations' valences differ, so any electron gas is left out.", "definitions": "The barrier for electrons is the second layer's conduction edge less the first's, and that for holes is the first's valence edge less the second's. Of the four methods, the last is the result, and the only one that the check against measurements speaks of. The substrate only sets the lattice in the plane. Strain is positive under tension, against a lattice that in an alloy is interpolated linearly between calculated ones.", "barriers_from_the_first_layer_into_the_second_eV": {"r²SCAN": {"electrons": 0.356, "holes": -0.592}, "HSE06": {"electrons": 0.332, "holes": -0.471}, "dielectric-dependent hybrid": {"electrons": 0.408, "holes": -0.268}, "that hybrid with spin–orbit coupling": {"electrons": 0.524, "holes": -0.28}}, "calculated_alignment": "staggered (type II)", "layers": [{"material": "NaTaO₃", "is_an_ordered_model_of_an_alloy": false, "strains_along_the_cell_vectors_in_the_plane_percent": [-0.49, -0.49], "principal_strains_in_the_plane_percent": [-0.49, -0.49], "strain_along_the_growth_percent": 0.34, "mean_bonds_A": {"Ta–O": 1.979}, "mean_B_O_B_angles_degrees": {"in the plane": 155.4, "across the plane": 158.6}, "electronic_permittivity_r2scan": 4.75, "share_of_exact_exchange": 0.211, "orbitals_of_the_edges_r2scan": {"valence": {"O 2p": 0.992, "Ta 5d": 0.005}, "conduction": {"O 2p": 0.016, "Ta 5d": 0.983}}, "gap_eV": {"r²SCAN": 3.207, "HSE06": 4.189, "dielectric-dependent hybrid": 4.594, "that hybrid with spin–orbit coupling": 4.486}, "structure_before_relaxing_A": {"symbols": ["O", "O", "O", "O", "O", "O", "O", "O", "O", "O", "O", "O", "Ta", "Ta", "Ta", "Ta", "Na", "Na", "Na", "Na"], "cell": [[5.463, 0.0, 0.0], [0.0, 5.463, 0.0], [0.0, 0.0, 7.788004]], "positions": [[1.229175, 1.502325, -0.194676], [3.960675, 1.229175, 0.194676], [1.502325, 4.233825, -0.194676], [4.233825, 3.960675, 0.194676], [0.273184, 0.0, 1.947001], [2.458316, 2.7315, 1.947001], [1.229175, 1.502325, 4.088678], [3.960675, 1.229175, 3.699326], [1.502325, 4.233825, 4.088678], [4.233825, 3.960675, 3.699326], [-0.273184, 0.0, 5.841003], [3.004684, 2.7315, 5.841003], [0.0, 0.0, 0.0], [2.7315, 2.7315, 0.0], [0.0, 0.0, 3.894002], [2.7315, 2.7315, 3.894002], [2.7315, 0.0, 1.947001], [0.0, 2.7315, 1.947001], [2.7315, 0.0, 5.841003], [0.0, 2.7315, 5.841003]]}, "structure_after_relaxing_A": {"symbols": ["O", "O", "O", "O", "O", "O", "O", "O", "O", "O", "O", "O", "Ta", "Ta", "Ta", "Ta", "Na", "Na", "Na", "Na"], "cell": [[5.463, 0.0, 0.0], [0.0, 5.463, 0.0], [0.0, 0.0, 7.791478]], "positions": [[1.131911, 1.597621, 7.529091], [3.863411, 1.133879, 0.262387], [1.599589, 4.329121, 7.529091], [4.331089, 3.865379, 0.262387], [0.36013, 0.078607, 1.94787], [2.37137, 2.810107, 1.94787], [1.131911, 1.597621, 4.158126], [3.863411, 1.133879, 3.633352], [1.599589, 4.329121, 4.158126], [4.331089, 3.865379, 3.633352], [5.10287, -0.078607, 5.843609], [3.09163, 2.652893, 5.843609], [0.0, 0.0, -0.0], [2.7315, 2.7315, -0.0], [0.0, 0.0, 3.895739], [2.7315, 2.7315, 3.895739], [2.741673, -0.133908, 1.94787], [-0.010173, 2.597592, 1.94787], [2.721327, 0.133908, 5.843609], [0.010173, 2.865408, 5.843609]]}}, {"material": "SrHf₀.₂₅Ge₀.₇₅O₃", "is_an_ordered_model_of_an_alloy": true, "strains_along_the_cell_vectors_in_the_plane_percent": [-0.27, -0.27], "principal_strains_in_the_plane_percent": [-0.27, -0.27], "strain_along_the_growth_percent": 0.77, "mean_bonds_A": {"Hf–O": 2.043, "Ge–O": 1.909}, "mean_B_O_B_angles_degrees": {"in the plane": 172.0, "across the plane": 180.0}, "electronic_permittivity_r2scan": 4.09, "share_of_exact_exchange": 0.245, "orbitals_of_the_edges_r2scan": {"valence": {"O 2p": 0.999}, "conduction": {"O 2s": 0.197, "O 2p": 0.203, "Hf 6s": 0.04, "Hf 5d": 0.007, "Ge 4s": 0.532, "Sr 5s": 0.014}}, "gap_eV": {"r²SCAN": 2.971, "HSE06": 4.049, "dielectric-dependent hybrid": 4.734, "that hybrid with spin–orbit coupling": 4.73}, "structure_before_relaxing_A": {"symbols": ["O", "O", "O", "O", "O", "O", "O", "O", "O", "O", "O", "O", "Hf", "Ge", "Ge", "Ge", "Sr", "Sr", "Sr", "Sr"], "cell": [[5.463, 0.0, 0.0], [0.0, 5.463, 0.0], [0.0, 0.0, 7.760757]], "positions": [[1.229175, 1.502325, -0.193995], [3.960675, 1.229175, 0.193995], [1.502325, 4.233825, -0.193995], [4.233825, 3.960675, 0.193995], [0.273183, 0.0, 1.940189], [2.458317, 2.7315, 1.940189], [1.229175, 1.502325, 4.074374], [3.960675, 1.229175, 3.686383], [1.502325, 4.233825, 4.074374], [4.233825, 3.960675, 3.686383], [-0.273183, 0.0, 5.820568], [3.004683, 2.7315, 5.820568], [0.0, 0.0, 0.0], [2.7315, 2.7315, 0.0], [0.0, 0.0, 3.880379], [2.7315, 2.7315, 3.880379], [2.7315, 0.0, 1.940189], [0.0, 2.7315, 1.940189], [2.7315, 0.0, 5.820568], [0.0, 2.7315, 5.820568]]}, "structure_after_relaxing_A": {"symbols": ["O", "O", "O", "O", "O", "O", "O", "O", "O", "O", "O", "O", "Hf", "Ge", "Ge", "Ge", "Sr", "Sr", "Sr", "Sr"], "cell": [[5.463, 0.0, 0.0], [0.0, 5.463, 0.0], [-4.8e-05, 6.7e-05, 7.807626]], "positions": [[1.275066, 1.588836, 7.807515], [3.874226, 1.275116, 0.000177], [1.588727, 4.187951, 7.807449], [4.187886, 3.874231, 0.000111], [0.000185, 2e-06, 2.055568], [2.731207, 2.731653, 2.008814], [1.400053, 1.331277, 3.90394], [4.131746, 1.400091, 3.903609], [1.331207, 4.062976, 3.904017], [4.062899, 4.13179, 3.903686], [5.462768, 6.4e-05, 5.752057], [2.731746, 2.731413, 5.798812], [-0.0, 0.0, 0.0], [2.7315, 2.7315, 0.0], [-2.4e-05, 3.3e-05, 3.903813], [2.731476, 2.731533, 3.903813], [2.731483, 4e-05, 2.042497], [-4.6e-05, 2.731542, 2.042513], [2.73147, 2.7e-05, 5.765129], [-2e-06, 2.731524, 5.765113]]}}], "superlattice": {"thicknesses_A": {"NaTaO₃": 21.4, "SrHf₀.₂₅Ge₀.₇₅O₃": 25.4}, "atoms_held": [1, 3, 6, 8, 11, 14, 17, 20, 23, 26, 29, 31, 34, 36, 39, 42, 45, 48, 51, 53, 56, 59, 63, 66, 70, 73, 76, 79, 82, 85, 89, 92, 95, 98, 102, 105, 108, 111, 115, 118], "structure_before_relaxing_A": {"symbols": ["O", "O", "O", "O", "O", "O", "O", "O", "O", "O", "O", "O", "O", "O", "O", "O", "O", "O", "O", "O", "O", "O", "O", "O", "O", "O", "O", "O", "O", "O", "O", "O", "O", "Ta", "Ta", "Ta", "Ta", "Ta", "Ta", "Ta", "Ta", "Ta", "Ta", "Ta", "Na", "Na", "Na", "Na", "Na", "Na", "Na", "Na", "Na", "Na", "Na", "O", "O", "O", "O", "O", "O", "O", "O", "O", "O", "O", "O", "O", "O", "O", "O", "O", "O", "O", "O", "O", "O", "O", "O", "O", "O", "O", "O", "O", "O", "O", "O", "O", "O", "O", "O", "O", "O", "O", "Hf", "Hf", "Hf", "Ge", "Ge", "Ge", "Ge", "Ge", "Ge", "Ge", "Ge", "Ge", "Ge", "Sr", "Sr", "Sr", "Sr", "Sr", "Sr", "Sr", "Sr", "Sr", "Sr", "Sr", "Sr", "Sr"], "cell": [[5.463, 0.0, 0.0], [0.0, 5.463, 0.0], [-0.000156, 0.000218, 46.801349]], "positions": [[1.131755, 1.597839, 46.538962], [1.131911, 1.597621, 7.529091], [1.131911, 1.597621, 15.320569], [3.863411, 1.133879, 8.053865], [3.863411, 1.133879, 15.845343], [1.599433, 4.329339, 46.538962], [1.599589, 4.329121, 7.529091], [1.599589, 4.329121, 15.320569], [4.331089, 3.865379, 8.053865], [4.331089, 3.865379, 15.845343], [0.36013, 0.078607, 1.94787], [0.36013, 0.078607, 9.739348], [0.36013, 0.078607, 17.530826], [2.37137, 2.810107, 1.94787], [2.37137, 2.810107, 9.739348], [2.37137, 2.810107, 17.530826], [1.131911, 1.597621, 4.158126], [1.131911, 1.597621, 11.949604], [1.131911, 1.597621, 19.741082], [3.863411, 1.133879, 3.633352], [3.863411, 1.133879, 11.42483], [3.863411, 1.133879, 19.216308], [1.599589, 4.329121, 4.158126], [1.599589, 4.329121, 11.949604], [1.599589, 4.329121, 19.741082], [4.331089, 3.865379, 3.633352], [4.331089, 3.865379, 11.42483], [4.331089, 3.865379, 19.216308], [5.10287, 5.384393, 5.843609], [5.10287, 5.384393, 13.635087], [3.09163, 2.652893, 5.843609], [3.09163, 2.652893, 13.635087], [3.09163, 2.652893, 21.426565], [0.0, 0.0, -0.0], [0.0, 5.463, 7.791478], [0.0, 5.463, 15.582956], [2.7315, 2.7315, 7.791478], [2.7315, 2.7315, 15.582956], [0.0, 5.463, 3.895739], [0.0, 5.463, 11.687217], [0.0, 5.463, 19.478695], [2.7315, 2.7315, 3.895739], [2.7315, 2.7315, 11.687217], [2.7315, 2.7315, 19.478695], [2.741673, 5.329092, 1.94787], [2.741673, 5.329092, 9.739348], [2.741673, 5.329092, 17.530826], [5.452827, 2.597592, 1.94787], [5.452827, 2.597592, 9.739348], [5.452827, 2.597592, 17.530826], [2.721327, 0.133908, 5.843609], [2.721327, 0.133908, 13.635087], [0.010173, 2.865408, 5.843609], [0.010173, 2.865408, 13.635087], [0.010173, 2.865408, 21.426565], [1.275102, 1.588786, 23.37836], [1.275054, 1.588853, 31.185986], [1.275006, 1.58892, 38.993612], [3.874214, 1.275133, 23.378648], [3.874166, 1.2752, 31.186274], [3.874118, 1.275267, 38.9939], [3.874226, 1.275116, 0.000177], [1.588763, 4.187901, 23.378294], [1.588715, 4.187968, 31.18592], [1.588667, 4.188035, 38.993546], [4.187874, 3.874248, 23.378582], [4.187826, 3.874315, 31.186208], [4.187778, 3.874382, 38.993834], [4.187886, 3.874231, 0.000111], [0.000173, 5.463019, 25.434039], [0.000125, 5.463086, 33.241665], [7.7e-05, 5.463153, 41.049291], [2.731195, 2.73167, 25.387285], [2.731147, 2.731737, 33.194911], [2.731099, 2.731804, 41.002537], [1.400041, 1.331294, 27.282411], [1.399993, 1.331361, 35.090037], [1.399945, 1.331428, 42.897663], [4.131734, 1.400108, 27.28208], [4.131686, 1.400175, 35.089706], [4.131638, 1.400242, 42.897332], [1.331195, 4.062993, 27.282488], [1.331147, 4.06306, 35.090114], [1.331099, 4.063127, 42.89774], [4.062887, 4.131807, 27.282157], [4.062839, 4.131874, 35.089783], [4.062791, 4.131941, 42.897409], [5.462804, 5.463014, 21.322902], [5.462756, 5.463081, 29.130528], [5.462708, 5.463148, 36.938154], [5.46266, 0.000215, 44.74578], [2.731734, 2.73143, 29.177283], [2.731686, 2.731497, 36.984909], [2.731638, 2.731564, 44.792535], [-1.2e-05, 5.463017, 23.378471], [-6e-05, 5.463084, 31.186097], [-0.000108, 5.463151, 38.993723], [2.731488, 2.731517, 23.378471], [2.73144, 2.731584, 31.186097], [2.731392, 2.731651, 38.993723], [2.7315, 2.7315, 0.0], [-3.6e-05, 5.46305, 27.282284], [-8.4e-05, 5.463117, 35.08991], [-0.000132, 5.463184, 42.897536], [2.731464, 2.73155, 27.282284], [2.731416, 2.731617, 35.08991], [2.731368, 2.731684, 42.897536], [2.731471, 5.463057, 25.420968], [2.731423, 5.463124, 33.228594], [2.731375, 0.000191, 41.03622], [-5.8e-05, 2.731559, 25.420984], [-0.000106, 2.731626, 33.22861], [5.462846, 2.731693, 41.036236], [2.731506, 5.462977, 21.335974], [2.731458, 5.463044, 29.1436], [2.73141, 5.463111, 36.951226], [2.731362, 5.463178, 44.758852], [-1.4e-05, 2.731541, 29.143584], [-6.2e-05, 2.731608, 36.95121], [-0.00011, 2.731675, 44.758836]]}, "structure_after_relaxing_A": {"symbols": ["O", "O", "O", "O", "O", "O", "O", "O", "O", "O", "O", "O", "O", "O", "O", "O", "O", "O", "O", "O", "O", "O", "O", "O", "O", "O", "O", "O", "O", "O", "O", "O", "O", "Ta", "Ta", "Ta", "Ta", "Ta", "Ta", "Ta", "Ta", "Ta", "Ta", "Ta", "Na", "Na", "Na", "Na", "Na", "Na", "Na", "Na", "Na", "Na", "Na", "O", "O", "O", "O", "O", "O", "O", "O", "O", "O", "O", "O", "O", "O", "O", "O", "O", "O", "O", "O", "O", "O", "O", "O", "O", "O", "O", "O", "O", "O", "O", "O", "O", "O", "O", "O", "O", "O", "O", "Hf", "Hf", "Hf", "Ge", "Ge", "Ge", "Ge", "Ge", "Ge", "Ge", "Ge", "Ge", "Ge", "Sr", "Sr", "Sr", "Sr", "Sr", "Sr", "Sr", "Sr", "Sr", "Sr", "Sr", "Sr", "Sr"], "cell": [[5.463, 0.0, 0.0], [0.0, 5.463, 0.0], [-0.000156, 0.000218, 46.801349]], "positions": [[1.365974, 1.42448, 46.623533], [1.131911, 1.597621, 7.529091], [1.126283, 1.603569, 15.300854], [3.863411, 1.133879, 8.053865], [3.849949, 1.117956, 15.812395], [1.403411, 4.09584, 46.626255], [1.599589, 4.329121, 7.529091], [1.600771, 4.33155, 15.346563], [4.331089, 3.865379, 8.053865], [4.338584, 3.861562, 15.844061], [0.240753, 0.033066, 1.932569], [0.36013, 0.078607, 9.739348], [0.333048, 0.14509, 17.506663], [2.502266, 2.763369, 1.880609], [2.37137, 2.810107, 9.739348], [2.404347, 2.748781, 17.527352], [1.116361, 1.584683, 4.084895], [1.131911, 1.597621, 11.949604], [1.124634, 1.619506, 19.740878], [3.82311, 1.069609, 3.670526], [3.863411, 1.133879, 11.42483], [3.837534, 1.102496, 19.319276], [1.601447, 4.317812, 4.082969], [1.599589, 4.329121, 11.949604], [1.664522, 4.390862, 19.581108], [4.37181, 3.809933, 3.66812], [4.331089, 3.865379, 11.42483], [4.358233, 3.851583, 19.20451], [5.115918, 5.378133, 5.844816], [5.10287, 5.384393, 13.635087], [3.04961, 2.653298, 5.824784], [3.09163, 2.652893, 13.635087], [2.966623, 2.78843, 21.438661], [0.00061, 0.005642, 0.036861], [0.0, 5.463, 7.791478], [-0.002922, 5.472948, 15.558375], [2.7315, 2.7315, 7.791478], [2.737846, 2.730642, 15.587962], [-0.018811, 5.474125, 3.920269], [0.0, 5.463, 11.687217], [-0.002362, 5.442191, 19.427475], [2.748286, 2.741733, 3.827113], [2.7315, 2.7315, 11.687217], [2.715371, 2.730333, 19.507861], [2.710134, 5.413664, 1.851791], [2.741673, 5.329092, 9.739348], [2.726671, 5.346909, 17.507367], [5.482339, 2.696409, 1.850378], [5.452827, 2.597592, 9.739348], [5.476934, 2.605051, 17.504133], [2.713949, 0.133363, 5.812952], [2.721327, 0.133908, 13.635087], [0.009769, 2.85309, 5.81462], [0.010173, 2.865408, 13.635087], [-0.018913, 2.779067, 21.63152], [1.360415, 1.520521, 23.283701], [1.275054, 1.588853, 31.185986], [1.269857, 1.594797, 38.988434], [3.944835, 1.345363, 23.511102], [3.874166, 1.2752, 31.186274], [3.870693, 1.278823, 39.022424], [4.038854, 1.383095, 0.053104], [1.533453, 4.134052, 23.387172], [1.588715, 4.187968, 31.18592], [1.588551, 4.192862, 38.988565], [4.107024, 3.971766, 23.584653], [4.187826, 3.874315, 31.186208], [4.183886, 3.8771, 39.022703], [4.078304, 4.05984, 0.054107], [0.087723, 5.499086, 25.47706], [0.000125, 5.463086, 33.241665], [0.047744, 5.468435, 41.068827], [2.616917, 2.68862, 25.427602], [2.731147, 2.731737, 33.194911], [2.671172, 2.73734, 41.029747], [1.391213, 1.338103, 27.381898], [1.399993, 1.331361, 35.090037], [1.380214, 1.352752, 42.985164], [4.118037, 1.388897, 27.279902], [4.131686, 1.400175, 35.089706], [4.115658, 1.390037, 42.868555], [1.339672, 4.068496, 27.340351], [1.331147, 4.06306, 35.090114], [1.342739, 4.086982, 42.985146], [4.072132, 4.114476, 27.245723], [4.062839, 4.131874, 35.089783], [4.076519, 4.125544, 42.868638], [5.280568, 5.340477, 21.376184], [5.424566, 5.447653, 29.144345], [5.462708, 5.463148, 36.938154], [5.358736, 0.008506, 44.792691], [2.769091, 2.745702, 29.198204], [2.731686, 2.731497, 36.984909], [2.850152, 2.740701, 44.825141], [-0.001772, 5.467476, 23.426958], [-6e-05, 5.463084, 31.186097], [0.001427, 5.466017, 39.004072], [2.744958, 2.744494, 23.456913], [2.73144, 2.731584, 31.186097], [2.725648, 2.734694, 38.99838], [2.709013, 2.735806, 0.013177], [0.00933, 5.464001, 27.307216], [-8.4e-05, 5.463117, 35.08991], [-0.008853, 5.469281, 42.927051], [2.717973, 2.72333, 27.312527], [2.731416, 2.731617, 35.08991], [2.738164, 2.737984, 42.922955], [2.73794, 5.454381, 25.463149], [2.731423, 5.463124, 33.228594], [2.726401, 5.466661, 41.057521], [-0.004379, 2.729041, 25.445451], [-0.000106, 2.731626, 33.22861], [5.465717, 2.735298, 41.057418], [2.721222, 5.522268, 21.569099], [2.738075, 5.455703, 29.160671], [2.73141, 5.463111, 36.951226], [2.727807, 5.470435, 44.797579], [-0.009569, 2.730913, 29.157625], [-6.2e-05, 2.731608, 36.95121], [-0.004956, 2.738347, 44.795668]]}}, "run_times": ["r²SCAN relaxation of a strained layer in the DFT code, 4 runs (20 atoms): 34 to 58 s each on 16 vCPUs (AMD EPYC, Intel Xeon).", "r²SCAN bands and permittivity of a strained layer in the DFT code, 2 runs (20 atoms): 57 to 165 s each on 16 vCPUs (AMD EPYC, Intel Xeon).", "r²SCAN, HSE06, dielectric-dependent hybrid and spin–orbit levels of a strained layer in the DFT code, 2 runs (20 atoms): 166 to 260 s each on 16 vCPUs (Intel Xeon).", "r²SCAN relaxation of the superlattice (120 atoms): 255 s on 16 vCPUs (AMD EPYC)."]}